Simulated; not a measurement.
{"formula": "Tl2InPu3O12", "space_group": "C2", "property": "band gap", "method": {"name": "HSE06, without phonons or spin–orbit coupling", "program": "dft", "known_error": "We have no test on such magnets, and in our tests on four magnetic dioxides of actinides HSE06 missed the measured gap by 0.3 eV on average."}, "notes": ["Spin–orbit coupling, which is left out, splits a partly filled f shell, and may change this gap markedly.", "Coordinates of k are in the reciprocal axes of the conventional cell.", "The remaining notes are on the crystal's structure and ground state.", "A partly filled 5f shell has several states in r²SCAN, and a calculation can end in one that is up to 0.1 eV per atom above the lowest, with another gap and another ranking of the magnetic orders. An order of the 5f electrons can distort a crystal far more here than it really does: in our tests it strained a cubic one by 3.5%.", "r²SCAN puts the filled 5f levels of plutonium too high and the empty ones too low, so the real gap may be much wider than r²SCAN's, as it was by 1.5 to 2 eV in our tests of three dioxides.", "r²SCAN can choose the wrong magnetic order, or give one to a crystal that really has none."], "caution": "The crystal's structure or ground state is in some doubt; see the notes after the results.", "values": {"band_gap_eV": 2.11, "gap_type": "direct", "valence_top_at": "zone-boundary point k = (1, 0, −0.5)", "conduction_bottom_at": "zone-boundary point k = (1, 0, −0.5)", "least_direct_gap_eV": 2.11, "band_gap_with_spin_orbit_eV": null}, "structure": {"cell": {"a": 12.926, "b": 7.918, "c": 7.678, "beta": 122.34}, "sites": [["Tl", "4c", 0.1827, 0, 0.4395], ["In", "2a", 0, 0.3595, 0], ["Pu", "2b", 0, 0.3555, 0.5], ["Pu", "4c", 0.2491, 0.608, 0.9989], ["O", "4c", 0.0677, 0.3482, 0.3177], ["O", "4c", 0.1193, 0.1737, 0.6718], ["O", "4c", 0.1216, 0.531, 0.673], ["O", "4c", 0.1326, 0.1608, 0.0653], ["O", "4c", 0.1336, 0.5539, 0.0673], ["O", "4c", 0.1911, 0.8585, 0.9356]], "relaxed_in": "r²SCAN", "starting_structure": "a calculated one from the Alexandria database"}, "ground_state": {"method": "r²SCAN", "program": "dft", "energy_above_hull_meV_per_atom": 139, "band_gap_eV": 0.84, "band_gap_with_spin_orbit_eV": 0.72, "magnetic_order": "ferromagnetic", "kind_of_order_is_decided_in_this_method": false}, "notes_on_the_results": {"notes": ["Both edges belong to the majority spin.", "HSE06 with spin–orbit coupling isn't set up here for magnets. The change that the coupling makes in r²SCAN would leave a gap of 1.99 eV, but what it does to this partly filled shell there needn't hold in HSE06.", "The remaining notes are on the crystal's structure and ground state.", "The crystal's relaxation began in space group R-3m with 18 atoms in the primitive cell, and didn't keep that symmetry.", "The ground state's moments on plutonium are the spins alone, without the orbital moments that spin–orbit coupling brings. The real moments on plutonium, and their order, may be quite different, or they may vanish.", "The magnetic order is undecided, since an order that lay near or below parallel spins in rougher runs has no final run on this structure."]}, "run_times": {"this_property": ["HSE06 single point with band energies, 2 runs (18 atoms, 3×3×3 k-mesh, bands at 7 k-points, spin-polarised): 6.7 to 10 min each on 16 vCPUs (Intel Xeon).", "PBEsol+U single point, 2 runs (18 atoms, 2×2×2 k-mesh, spin-polarised): 25 to 38 s each on 4 vCPUs (Intel Xeon).", "PBEsol+U search for the lowest filling of the orbitals (18 atoms, 2×2×2 k-mesh, spin-polarised, light settings): 2.7 min on 4 vCPUs (Intel Xeon).", "Together these used 4.8 vCPU-hours."]}}